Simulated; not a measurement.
{"formula": "Sr2PdIn3", "space_group": "Cm", "property": "orbital make-up of the electronic states", "method": {"name": "r²SCAN, with Löwdin's projections of the states", "program": "our DFT code", "known_error": "In our tests on 61 crystals, our DFT code and VASP agreed within 0.05 eV on a centre and 1 point on a share nine times in ten, but another choice of orbitals often changes a share by 10 to 60% of itself, and typically moves a centre by 0.1 eV, or by 0.3 for an early metal's d and 0.7 for a metal's p."}, "notes": ["Our DFT code projects the states on free atoms' orbitals, made orthogonal by Löwdin's method, and our own script averages over energy, so counts and shares are approximate.", "A shell's centre is the mean energy of the middle 80% of its filled states, over all its element's atoms, and its marks are the means around their 10% and 90% points. Its count includes its share of the bonds, so a formally empty shell has one too.", "Energies are from the Fermi level, and states are counted down to −12 eV, or −17 for In 5s and In 5p. A shell may have gaps between its marks, so its centre is a mean and needn't be a level. Weight in a distant band can pull a mark far out, and the centre too.", "Densities of states are of both spins, and are converged to about 5%, except beside narrow peaks and in dips. Those at the Fermi level are averaged over about 0.1 eV, so beside a steep edge they take in its tail.", "The rest of the states lies in shells that aren't named, such as most elements' outer s, or in no orbital, as between the atoms. Most metals' empty p shells aren't projected on, so their neighbours' counts and shares take in part of that weight.", "The empty d shell of Sr is projected on for the shares, and not for the counts.", "The d shell of Sr is wide enough to take in part of the neighbours' states, so its weight at the Fermi level can be too high.", "These states are calculated without spin–orbit coupling, which would split In 5p."], "values": {"filled_shells": {"Pd 4d": {"electrons_per_atom": 9.5, "centre_eV": -2.76, "lower_mark_eV": -3.4, "upper_mark_eV": -1.9}, "In 5s": {"electrons_per_atom": 1.3, "centre_eV": -5.47, "lower_mark_eV": -7.6, "upper_mark_eV": -1.8}, "In 5p": {"electrons_per_atom": 2.5, "centre_eV": -2.11, "lower_mark_eV": -5.6, "upper_mark_eV": -0.5}}, "states_at_the_fermi_level_per_eV_per_atom": 0.31, "mean_states_per_eV_per_atom_in_ranges_from_the_fermi_level": {"−1.5 to 0 eV": 0.53, "−0.3 to 0 eV": 0.32, "0 to 0.3 eV": 0.39, "0 to 1.5 eV": 0.49}, "shares_at_the_fermi_level_percent": {"In 5p": 48, "Sr 4d": 31, "Pd 4d": 7, "In 5s": 6, "the rest": 8}, "states_at_the_fermi_level_per_eV_per_atom_of_its_element": {"Sr 4d": 0.29, "Pd 4d": 0.13, "In 5s": 0.039, "In 5p": 0.3}}, "structure": {"cell": {"a": 11.373, "b": 4.837, "c": 7.915, "beta": 130.29}, "sites": [["Sr", "2a", 0, 0, 0], ["Sr", "2a", 0.1145, 0, 0.6081], ["Pd", "2a", 0.396, 0, 0.5864], ["In", "2a", 0.3869, 0, 0.2189], ["In", "2a", 0.6964, 0, 0.9913], ["In", "2a", 0.7393, 0, 0.4156]], "relaxed_in": "r²SCAN", "starting_structure": "a calculated one from the Alexandria database"}, "ground_state": {"method": "r²SCAN", "program": "our DFT code", "energy_above_hull_meV_per_atom": 23, "magnetic_order": "none"}, "notes_on_the_results": {"notes": ["Within 1.5 eV of the Fermi level the density of states, per eV and atom and averaged over about 0.1 eV, is highest (0.70) at +1.30 eV. Within 1.5 eV of the Fermi level it is lowest (0.29) at −0.10 eV."]}, "run_times": {"this_property": ["Our DFT code, r²SCAN single point with density of states, 2 runs (6 atoms, 9×9×9 k-mesh, 16×16×16 k-mesh for the density of states): 98 s to 1.7 min each on 16 vCPUs (AMD EPYC).", "Of these, the runs added for the analysis of the shells (methods run: r²SCAN) used 26 vCPU-minutes.", "Of these, the runs added for the analysis of the Fermi level (methods run: r²SCAN) used 27 vCPU-minutes.", "A calculation may also rest on runs that weren't added for it."]}}